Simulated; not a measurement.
{"material": "amorphous SiO₂/largely crystalline HfO₂ with an oxide layer of 50% Al and 50% Ba", "family": "dipole layers between amorphous silica and largely crystalline hafnia", "design": {"dopant": "Ba", "codopant": "Al", "share": 50}, "added_cations_1e14_per_cm2": {"Al": 3.63, "Ba": 3.63}, "method": "Learned potentials made this structure. NEP89 quenched the two films, and PET-MAD relaxed them, and then, with every mass set to 25 u, melted the middle of the stack at 5000 K, held it at 3200 K for 4.5 ps, cooled it to 1400 K in 9 ps and then to 100 K, and relaxed it. r²SCAN at 500 eV (PAW, Γ point, dipole correction) then relaxed it for up to 12 steps, towards 0.12 eV/Å. Atoms tagged 0 stayed where the potentials put them, and those tagged 2 moved as one body. The undoped stacks' and crystalline oxides' values were calculated beforehand in the DFT code, with the same PAW files. A threshold shift is the vacuum step of a blank, which is the same stack with a layer of HfO₂, less this stack's.", "check_against_measurements": "This method missed its check: for six elements, differences between mean shifts were 0.32 V off, where 0.25 was allowed and predicting no change gives 0.44. That supports a large change's direction, and not its size. The other quantities are unchecked. Measured with Al alone, in other stacks: +40 mV for each 10¹⁴/cm² (Suarez-Segovia et al., IEEE Electron Device Letters), and +0.12 V for 0.56 nm of its oxide (Zheng et al., IEEE Transactions on Electron Devices, 2022). No measured shift was compared for Ba.", "limits": "There is no silicon channel, gate metal or fixed charge, and the layer was put at the interface by hand. The potentials have no explicit long-range electrostatics. PET-MAD's energies favour large dipoles more than r²SCAN's do, so it probably exaggerates differences between layers. The slab's free faces can set its gap. The melt's height is fixed by an assumed volume for each oxide, which the added thickness mostly repeats.", "note": "This is one small glass. Its step scatters from glass to glass by 0.6 to 1.2 V, depending on the layer, so only the mean of many is a prediction. A state's shares are as the DFT code divides it among the atoms, and another division would give other shares.", "zero_of_the_shifts": "The blank only adds HfO₂ to HfO₂, which should shift nothing, yet its vacuum step lies 0.26 ± 0.05 V from that of the stack with no layer, for an unknown cause. So the zero of these shifts is unsure by about that much, and those from the blank were mostly more negative than the measured ones.", "threshold_shift_of_all_cells_V": {"mean": -0.695, "standard_error": 0.081, "cells": 128, "mean_from_the_stack_with_no_layer": -0.43}, "r2SCAN": {"vacuum_step_hafnia_less_silica_eV": -0.427, "slab_gap_eV": 4.09, "highest_filled_state_shares": {"O": 0.95, "Si": 0.0, "Hf": 0.05, "Al": 0.0, "Ba": 0.0}, "lowest_empty_state_shares": {"O": 0.54, "Si": 0.03, "Hf": 0.37, "Al": 0.02, "Ba": 0.04}, "threshold_shift_V": -1.2, "largest_force_left_eV_per_angstrom": 0.386, "dopants": {"Al": {"effective_coordination_number": 3.9, "oxygen_bond_angstrom": 1.769, "share_of_its_oxygens_on_Si": 0.33, "share_of_its_oxygens_on_Hf": 0.58}, "Ba": {"effective_coordination_number": 5.98, "oxygen_bond_angstrom": 2.721, "share_of_its_oxygens_on_Si": 0.33, "share_of_its_oxygens_on_Hf": 0.67}}, "Si_O_Si_bridges": 45, "oxygens_on_one_Si": 7, "O_O_bonds": 0}, "structure_from_the_learned_potentials": {"cell_angstrom": [10.5, 10.5, 29.0], "elements": "O O O Si O Si Si Si O O O O O O Si O Si Si O O O O O O Si O Si O O Si Si Si O Si O O O Si Si O O O O O O O O Si O O O Si O Si O O O O O O Si O Si O Si O Si O Si O Si O O O O O O O Hf O O O O O O Hf Hf Hf O Hf O Hf O O Hf O O O O O O O O O O Hf O O Hf O O O O Hf O Hf Hf O O O O Hf O Hf O O Hf O O O Hf Hf O O Hf Hf Hf Hf O Hf Hf O O Hf O O O Al Ba O O Al Ba O O Ba O O O Al Al Ba", "tags": "101000111111111001111000110001010101111100111011101011100000001001110000112112112122122211111222121211211222112211112222212112211111212222212221111111111111111111", "positions_angstrom": [[4.258, 8.438, 13.906], [4.009, 0.845, 5.763], [0.817, 0.602, 11.476], [4.506, 9.771, 5.878], [3.148, 3.468, 6.231], [2.521, 4.906, 6.827], [3.174, 4.92, 9.787], [9.194, 2.974, 9.243], [4.277, 2.597, 13.79], [8.014, 5.153, 13.381], [9.322, 2.192, 12.491], [1.281, 7.863, 9.748], [1.969, 5.701, 10.506], [8.116, 7.601, 12.582], [5.642, 1.835, 13.411], [4.399, 2.02, 8.123], [7.486, 9.611, 6.07], [3.967, 1.98, 9.706], [6.641, 2.853, 12.569], [3.188, 0.7, 10.419], [7.624, 0.762, 11.313], [7.993, 0.663, 5.928], [10.472, 0.589, 6.313], [8.596, 8.468, 5.655], [6.041, 0.475, 10.949], [6.94, 6.117, 10.919], [9.773, 7.464, 6.211], [3.448, 8.718, 5.167], [9.188, 4.302, 8.341], [2.312, 10.448, 11.595], [3.411, 1.947, 6.826], [7.21, 6.221, 12.532], [0.634, 7.739, 5.322], [0.326, 2.123, 11.682], [2.069, 1.305, 7.484], [2.78, 0.343, 13.157], [4.929, 7.809, 11.295], [9.467, 8.27, 11.954], [1.783, 7.27, 11.246], [8.014, 3.199, 10.328], [2.666, 6.396, 6.119], [0.243, 10.16, 8.708], [9.362, 8.608, 10.354], [3.118, 3.303, 10.08], [1.39, 2.843, 12.68], [9.349, 5.873, 6.138], [5.889, 9.826, 9.85], [4.341, 7.341, 12.747], [2.355, 8.871, 11.618], [8.902, 1.745, 8.207], [5.439, 1.863, 10.373], [9.834, 4.478, 6.852], [4.612, 5.413, 10.318], [7.879, 2.355, 11.667], [0.011, 2.757, 10.209], [1.863, 9.152, 7.007], [10.144, 7.732, 7.788], [6.03, 9.548, 5.297], [9.42, 3.087, 6.047], [0.948, 4.583, 7.001], [9.185, 1.55, 6.606], [3.348, 5.159, 8.184], [5.566, 6.699, 10.274], [7.209, 9.273, 7.632], [2.166, 7.961, 5.893], [5.472, 0.441, 12.514], [10.494, 8.582, 9.146], [5.685, 6.423, 13.268], [1.078, 0.036, 7.369], [4.611, 9.432, 7.476], [5.838, 8.989, 8.43], [5.655, 7.423, 8.819], [5.668, 2.296, 17.447], [5.638, 9.628, 17.903], [1.714, 4.326, 23.781], [9.126, 9.281, 19.566], [9.438, 5.06, 16.186], [4.152, 0.817, 23.83], [8.47, 0.204, 14.114], [8.748, 2.743, 17.482], [1.749, 2.579, 21.824], [0.523, 1.025, 20.21], [1.712, 0.826, 23.777], [6.965, 7.82, 23.781], [5.849, 5.606, 17.56], [5.59, 4.32, 22.307], [0.342, 4.323, 22.305], [8.258, 6.069, 23.405], [0.424, 4.3, 20.158], [9.901, 4.31, 17.924], [1.907, 1.886, 15.33], [1.794, 5.833, 19.783], [1.785, 9.494, 15.511], [4.155, 4.319, 23.831], [5.59, 0.818, 22.308], [9.403, 0.822, 23.833], [3.436, 1.792, 19.121], [1.751, 9.571, 21.823], [7.524, 7.755, 18.394], [9.406, 4.321, 23.831], [7.816, 0.285, 17.848], [0.526, 7.713, 20.154], [9.721, 2.574, 22.015], [9.718, 0.816, 15.501], [0.395, 0.552, 17.672], [8.256, 9.569, 23.406], [9.726, 9.574, 22.017], [4.473, 2.569, 22.018], [7.146, 9.584, 19.433], [2.984, 6.836, 18.513], [7.0, 6.072, 21.822], [9.724, 6.071, 22.012], [4.49, 0.226, 15.47], [5.239, 2.421, 19.402], [0.588, 6.062, 18.124], [1.872, 7.547, 16.786], [8.255, 2.571, 23.408], [4.475, 9.568, 22.015], [7.001, 9.565, 21.824], [6.965, 4.323, 23.778], [1.714, 7.82, 23.775], [6.092, 0.529, 16.512], [1.751, 6.068, 21.819], [0.686, 9.767, 19.342], [5.59, 7.836, 20.031], [4.475, 6.069, 22.015], [0.339, 0.824, 22.308], [5.951, 0.72, 20.128], [3.011, 4.305, 19.573], [1.941, 6.055, 15.614], [4.132, 8.504, 18.623], [1.742, 2.649, 19.664], [9.406, 7.819, 23.828], [0.164, 8.478, 17.534], [0.342, 7.82, 22.303], [5.593, 7.818, 22.308], [3.006, 6.068, 23.403], [3.005, 2.57, 23.406], [4.155, 7.818, 23.831], [9.499, 7.387, 18.731], [3.006, 9.567, 23.405], [6.998, 2.569, 21.825], [6.962, 0.82, 23.778], [6.588, 5.975, 19.31], [5.778, 4.267, 20.107], [0.288, 7.266, 12.105], [2.575, 9.565, 18.899], [9.249, 1.109, 17.317], [0.204, 5.226, 13.915], [3.8, 8.205, 16.652], [1.082, 3.209, 17.848], [2.59, 2.023, 13.751], [6.116, 7.547, 15.788], [2.878, 6.682, 12.501], [7.382, 9.704, 15.303], [3.252, 4.028, 16.781], [9.55, 9.558, 12.957], [8.552, 5.502, 19.033], [6.744, 1.569, 14.638], [1.01, 0.526, 15.99], [3.338, 9.715, 14.648], [7.229, 4.075, 15.721]]}, "structure_after_r2SCAN": {"cell_angstrom": [10.5, 10.5, 29.0], "elements": "O O O Si O Si Si Si O O O O O O Si O Si Si O O O O O O Si O Si O O Si Si Si O Si O O O Si Si O O O O O O O O Si O O O Si O Si O O O O O O Si O Si O Si O Si O Si O Si O O O O O O O Hf O O O O O O Hf Hf Hf O Hf O Hf O O Hf O O O O O O O O O O Hf O O Hf O O O O Hf O Hf Hf O O O O Hf O Hf O O Hf O O O Hf Hf O O Hf Hf Hf Hf O Hf Hf O O Hf O O O Al Ba O O Al Ba O O Ba O O O Al Al Ba", "tags": "101000111111111001111000110001010101111100111011101011100000001001110000112112112122122211111222121211211222112211112222212112211111212222212221111111111111111111", "positions_angstrom": [[4.559, 8.413, 13.831], [4.009, 0.845, 5.763], [0.858, 0.542, 11.378], [4.506, 9.771, 5.878], [3.148, 3.468, 6.231], [2.521, 4.906, 6.827], [3.247, 4.9, 9.787], [9.217, 2.972, 9.229], [4.349, 2.615, 13.735], [8.214, 4.987, 13.12], [9.385, 2.166, 12.45], [1.325, 7.806, 9.684], [2.065, 5.691, 10.525], [8.246, 7.494, 12.558], [5.701, 1.834, 13.36], [4.399, 2.02, 8.123], [7.486, 9.611, 6.07], [4.0, 1.969, 9.696], [6.659, 2.878, 12.501], [3.22, 0.669, 10.3], [7.686, 0.795, 11.291], [7.993, 0.663, 5.928], [10.472, 0.589, 6.313], [8.596, 8.468, 5.655], [6.098, 0.487, 10.924], [7.081, 6.072, 10.785], [9.773, 7.464, 6.211], [3.448, 8.718, 5.167], [9.188, 4.302, 8.341], [2.385, 10.425, 11.516], [3.411, 1.947, 6.826], [7.366, 6.106, 12.395], [0.634, 7.739, 5.322], [0.39, 2.062, 11.609], [2.069, 1.305, 7.484], [2.889, 0.338, 12.994], [5.117, 7.766, 11.275], [9.571, 8.204, 11.915], [1.901, 7.277, 11.199], [8.048, 3.23, 10.306], [2.666, 6.396, 6.119], [0.243, 10.16, 8.708], [9.41, 8.545, 10.33], [3.164, 3.295, 10.088], [1.466, 2.789, 12.575], [9.349, 5.873, 6.138], [5.93, 9.837, 9.831], [4.525, 7.287, 12.71], [2.488, 8.849, 11.455], [8.902, 1.745, 8.207], [5.478, 1.867, 10.35], [9.834, 4.478, 6.852], [4.709, 5.369, 10.276], [7.93, 2.4, 11.647], [0.046, 2.738, 10.161], [1.863, 9.152, 7.007], [10.144, 7.732, 7.788], [6.03, 9.548, 5.297], [9.42, 3.087, 6.047], [0.948, 4.583, 7.001], [9.185, 1.55, 6.606], [3.348, 5.159, 8.184], [5.669, 6.649, 10.233], [7.209, 9.273, 7.632], [2.166, 7.961, 5.893], [5.554, 0.439, 12.482], [10.54, 8.566, 9.133], [5.859, 6.283, 13.176], [1.078, 0.036, 7.369], [4.611, 9.432, 7.476], [5.838, 8.989, 8.43], [5.655, 7.423, 8.819], [5.845, 2.364, 17.278], [5.839, 9.579, 17.645], [1.932, 4.335, 23.496], [9.313, 9.251, 19.336], [9.55, 5.17, 15.991], [4.37, 0.826, 23.546], [8.596, 0.261, 13.913], [8.939, 2.756, 17.172], [1.967, 2.588, 21.54], [0.714, 1.022, 19.941], [1.93, 0.835, 23.493], [7.183, 7.829, 23.497], [6.038, 5.642, 17.319], [5.808, 4.329, 22.023], [0.56, 4.332, 22.021], [8.476, 6.078, 23.121], [0.642, 4.317, 19.874], [10.066, 4.32, 17.671], [2.017, 1.864, 15.196], [2.039, 5.805, 19.511], [1.929, 9.425, 15.354], [4.373, 4.328, 23.547], [5.808, 0.827, 22.024], [9.621, 0.831, 23.549], [3.571, 1.747, 18.813], [1.969, 9.58, 21.539], [7.713, 7.752, 18.166], [9.624, 4.33, 23.546], [8.002, 0.317, 17.668], [0.752, 7.7, 19.874], [9.94, 2.583, 21.731], [9.881, 0.795, 15.289], [0.553, 0.518, 17.452], [8.474, 9.578, 23.122], [9.944, 9.583, 21.733], [4.691, 2.578, 21.733], [7.338, 9.59, 19.201], [3.218, 6.811, 18.205], [7.218, 6.08, 21.537], [9.942, 6.08, 21.727], [4.63, 0.3, 15.38], [5.335, 2.457, 19.208], [0.805, 6.054, 17.875], [1.977, 7.474, 16.578], [8.473, 2.58, 23.124], [4.693, 9.577, 21.731], [7.219, 9.574, 21.54], [7.183, 4.332, 23.493], [1.932, 7.829, 23.49], [6.268, 0.588, 16.368], [1.969, 6.077, 21.534], [0.86, 9.754, 19.104], [5.752, 7.833, 19.768], [4.693, 6.078, 21.73], [0.557, 0.833, 22.023], [6.107, 0.744, 19.847], [3.24, 4.26, 19.308], [2.11, 6.02, 15.385], [4.316, 8.487, 18.356], [1.906, 2.628, 19.374], [9.624, 7.828, 23.543], [0.263, 8.437, 17.24], [0.56, 7.829, 22.018], [5.811, 7.827, 22.024], [3.224, 6.077, 23.119], [3.223, 2.579, 23.122], [4.373, 7.827, 23.547], [9.687, 7.37, 18.497], [3.224, 9.576, 23.121], [7.216, 2.578, 21.54], [7.18, 0.828, 23.493], [6.779, 5.981, 19.071], [5.973, 4.292, 19.855], [0.42, 7.257, 12.073], [2.742, 9.511, 18.615], [9.428, 1.112, 17.085], [0.375, 5.141, 13.721], [3.945, 8.268, 16.34], [1.248, 3.224, 17.574], [2.695, 1.938, 13.62], [6.529, 7.549, 15.604], [3.032, 6.71, 12.462], [7.529, 9.774, 15.13], [3.436, 3.912, 16.465], [9.639, 9.512, 12.868], [8.736, 5.482, 18.806], [6.865, 1.613, 14.533], [1.157, 0.463, 15.77], [3.664, 9.423, 14.948], [7.357, 4.088, 15.514]]}, "run_times": ["melt and quench of 2 cells with the learned potential PET-MAD, 64 runs (162 atoms): 2,515 to 5,271 s each on 4 vCPUs (AMD EPYC, Intel Xeon).", "r²SCAN relaxation, 128 runs (162 atoms): 84 to 915 s each on 16 vCPUs (AMD EPYC, Intel Xeon).", "HSE06 single point, 4 runs (162 atoms): 379 to 1,149 s each on 16 vCPUs (AMD EPYC, Intel Xeon)."]}